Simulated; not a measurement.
{"formula": "CsPdAlF6", "space_group": "Pnma", "property": "electric field gradients and quadrupole couplings", "method": {"name": "r²SCAN", "program": "dft", "known_error": "In our tests on 74 crystals, none a known magnet or with a U, 83 quadrupole couplings lay typically 10% from the measured ones, but small ones can be far off, and in four salts with nearly degenerate d orbitals Fe's Mössbauer splittings were mostly 1.6 to 3 times too large."}, "notes": ["The gradients are for atoms at rest. Vzz is the tensor's principal value of largest size. A coupling is the size of eQVzz/h, for the isotope's tabulated quadrupole moment Q (Stone, IAEA, INDC(NDS)-0833, 2021). A site's number counts its element's sites in the structure's order.", "The gradients are those of the magnetic state, whose order, uneven filling of the orbitals or slight distortion can give a site a gradient or an asymmetry that the structure's symmetry forbids. Where it makes a site's atoms differ, the largest is given. An NQR line leaves out the hyperfine field of that order, which would split it.", "The remaining notes are on the crystal's structure and ground state.", "r²SCAN can choose the wrong magnetic order, or give one to a crystal that really has none."], "caution": "The crystal's structure or ground state is in some doubt; see the notes after the results.", "structure": {"cell": {"a": 7.562, "b": 7.18, "c": 10.208}, "sites": [["Cs", "4c", 0.0009, 0.25, 0.3578], ["Pd", "4c", 0.2491, 0.25, 0.7496], ["Al", "4a", 0, 0, 0], ["F", "4c", 0.0008, 0.25, 0.0222], ["F", "4c", 0.4989, 0.25, 0.8482], ["F", "8d", 0.1676, 0.0172, 0.8754], ["F", "8d", 0.1696, 0.518, 0.1231]], "relaxed_in": "r²SCAN", "starting_structure": "a calculated one from the Materials Project"}, "values": {"sites": {"Cs": {"Vzz_1e21_V_per_m2": -0.97, "asymmetry": 0.15, "isotope": "133Cs", "quadrupole_coupling_size_MHz": 0.08, "highest_NQR_line_MHz": 0.017}, "Pd": {"Vzz_1e21_V_per_m2": null}, "Al": {"Vzz_1e21_V_per_m2": 1.25, "asymmetry": 0.06, "Vzz_axis": "towards a neighbouring F", "isotope": "27Al", "quadrupole_coupling_size_MHz": 4.44, "highest_NQR_line_MHz": 1.33}, "F1": {"Vzz_1e21_V_per_m2": 11.0, "asymmetry": 0.07}, "F2": {"Vzz_1e21_V_per_m2": 10.6, "asymmetry": 0.53}, "F3": {"Vzz_1e21_V_per_m2": 8.61, "asymmetry": 0.53}, "F4": {"Vzz_1e21_V_per_m2": 8.63, "asymmetry": 0.52}}}, "ground_state": {"method": "r²SCAN", "program": "dft", "energy_above_hull_meV_per_atom": 0, "magnetic_order": "antiferromagnetic"}, "notes_on_the_results": {"notes": ["In 10²¹ V/m², Vzz comes out as −7.13 (asymmetry 0.14) at Pd. That isn't given as a value, since it's what is left of large parts that cancel, on which our codes have disagreed.", "Among the atoms of Al, Vzz lies along 4 different directions.", "By Löwdin's projections, Al's p orbital along the axis of Vzz holds 0.36 electrons, and the two across it 0.37 each on average. These counts move charge from anions to cations, so they compare only between sites with like neighbours, and to about 0.03 electron. In our tests an imbalance of under 0.2 electron followed the gradient poorly.", "The remaining notes are on the crystal's structure and ground state.", "The crystal's structure is within 0.1 Å of space group Imma.", "Without a U, the gap in r²SCAN of a compound with moments on an open d shell can be several times too narrow."]}, "run_times": {"this_property": ["r²SCAN single point with electric field gradients (36 atoms, 72 k-points, spin-polarised): 59 s on 16 vCPUs (AMD EPYC).", "r²SCAN single point (36 atoms, 72 k-points, spin-polarised): 63 s on 16 vCPUs (AMD EPYC).", "Together these used 33 vCPU-minutes."]}}